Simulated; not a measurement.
{"formula": "FeCu4ZnAl2", "space_group": "P4/mmm", "property": "electric field gradients and quadrupole couplings", "method": {"name": "r²SCAN", "program": "dft", "known_error": "In our tests on 74 crystals, none a known magnet or with a U, 83 quadrupole couplings lay typically 10% from the measured ones, but small ones can be far off, and in four salts with nearly degenerate d orbitals Fe's Mössbauer splittings were mostly 1.6 to 3 times too large."}, "notes": ["The gradients are for atoms at rest. Vzz is the tensor's principal value of largest size. A coupling is the size of eQVzz/h, for the isotope's tabulated quadrupole moment Q (Stone, IAEA, INDC(NDS)-0833, 2021). A site's number counts its element's sites in the structure's order.", "At Fe, Zn, Al1 and Al2, a coarser mesh of k-points may change the gradient by up to a quarter, or by 0.04 × 10²¹ V/m² where it is small.", "The gradients are those of the magnetic state, whose order, uneven filling of the orbitals or slight distortion can give a site a gradient or an asymmetry that the structure's symmetry forbids. Where it makes a site's atoms differ, the largest is given. An NQR line leaves out the hyperfine field of that order, which would split it.", "The remaining notes are on the crystal's structure and ground state.", "r²SCAN puts the magnetic metals Cr, Fe and Co too low in energy beside many of their compounds, so one that has been made can seem unstable, most of all where that element is among its competing phases.", "r²SCAN can give a metal moments that are too large, or that the real one lacks, and can choose the wrong order."], "structure": {"cell": {"a": 4.023, "c": 6.179}, "sites": [["Fe", "1a", 0, 0, 0], ["Cu", "4i", 0, 0.5, 0.2492], ["Zn", "1d", 0.5, 0.5, 0.5], ["Al", "1b", 0, 0, 0.5], ["Al", "1c", 0.5, 0.5, 0]], "relaxed_in": "r²SCAN", "starting_structure": "a calculated one from the Open Quantum Materials Database"}, "values": {"sites": {"Fe": {"Vzz_1e21_V_per_m2": -3.83, "asymmetry": 0.0}, "Cu": {"Vzz_1e21_V_per_m2": -1.99, "asymmetry": 0.06, "Vzz_axis": "at right angles to c", "isotope": "63Cu", "quadrupole_coupling_size_MHz": 10.6, "highest_NQR_line_MHz": 5.31}, "Zn": {"Vzz_1e21_V_per_m2": 0.97, "asymmetry": 0.0, "isotope": "67Zn", "quadrupole_coupling_size_MHz": 2.86, "highest_NQR_line_MHz": 0.859}, "Al1": {"Vzz_1e21_V_per_m2": -0.71, "asymmetry": 0.0, "isotope": "27Al", "quadrupole_coupling_size_MHz": 2.53, "highest_NQR_line_MHz": 0.76}, "Al2": {"Vzz_1e21_V_per_m2": 1.36, "asymmetry": 0.0, "isotope": "27Al", "quadrupole_coupling_size_MHz": 4.82, "highest_NQR_line_MHz": 1.45}}}, "ground_state": {"method": "r²SCAN", "program": "dft", "energy_above_hull_meV_per_atom": 75, "magnetic_order": "ferromagnetic"}, "notes_on_the_results": {"notes": ["Among the atoms of Cu, Vzz lies along 2 different directions.", "By Löwdin's projections, Cu's d orbitals hold 9.74 electrons, and dxy + dx²−y² − (dxz + dyz)/2 − dz² is 0.00, with z along the axis of Vzz. These counts move charge from anions to cations, so they compare only between sites with like neighbours, and to about 0.03 electron. A positive imbalance makes Vzz more positive, but uneven p orbitals, which aren't counted, often outweigh it."]}, "run_times": {"this_property": ["r²SCAN single point with electric field gradients, 2 runs (8 atoms, spin-polarised): 55 s (4,046 k-points) and 62 s (1,792 k-points) on 16 vCPUs (Intel Xeon).", "r²SCAN single point (8 atoms, 968 k-points, spin-polarised): 2.6 min on 4 vCPUs (Intel Xeon).", "Together these used 42 vCPU-minutes."]}}